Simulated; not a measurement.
{"formula": "Sr3Ga2O6", "space_group": "I4/mmm", "property": "lattice thermal conductivity", "of": {"temperature_K": 600}, "method": {"name": "the phonons' Boltzmann equation with three-phonon, four-phonon and isotope scattering, and wave-like tunnelling between branches, on forces from r²SCAN", "program": "The DFT code, phono3py 4.13 and FourPhonon 1.3, with our own scripts for the force constants", "known_error": "In our test of r²SCAN near 300 K on 7 crystals with such strongly damped phonons, it was typically a factor of 1.4 from the measured value, and mostly too low."}, "notes": ["The crystal is taken as perfectly ordered, and any mixing of its elements on one kind of site, as in a solid solution, would usually lower the conductivity, and greatly if their masses differ widely.", "The conductivity is a mean over directions, for the perfect lattice as it is at 0 K, whether or not that survives to this temperature.", "The force constants were fitted to the forces in 80 randomly displaced supercells, with Born charges found by perturbation theory with r²SCAN.", "The strongest bonds set the cubic forces' share, which says little of a loosely held atom.", "The carriers' medians are weighted by the heat that each mode carries, and that of the free path needn't be the product of the other two. These medians follow whichever modes still carry the heat, so more scattering can raise them.", "Branches are counted from the lowest at each wavevector.", "The phonons' mesh has 726 wavevectors, and a listed mode's share of the heat is that of all its equivalent wavevectors together. The modes nearest Γ also stand for the longer waves that the mesh misses, so their shares, and those of the lowest frequencies, depend on the mesh.", "Tunnelling between branches is in the conductivity, and is left out of the shares of the heat and of the medians. Tunnelling isn't calculated again for any figure in grains, with one isotope or without four-phonon scattering.", "The grains' walls are taken to scatter every phonon.", "Wavevectors q are in the reciprocal axes of the conventional cell.", "The remaining notes are on the crystal's structure and ground state.", "The gap in r²SCAN is typically 20 to 30% too narrow, by our tests."], "caution": "Some of these results are doubtful; see the notes after them.", "values": {"conductivity_W_per_m_K": 3.0, "conductivity_by_axis_W_per_m_K": {"a": 3.3, "b": 3.3, "c": 2.5}, "isotopically_pure_conductivity_W_per_m_K": 3.0, "conductivity_in_100_nm_grains_W_per_m_K": 2.7, "lattice_thermal_diffusivity_mm2_per_s": 1.0, "isochoric_heat_capacity_MJ_per_m3_K": 2.89, "heat_carriers": {"median_free_path_nm": 7.0, "median_speed_km_per_s": 3.3, "median_lifetime_ps": 2.2, "percent_of_heat_capacity_that_carries_half_the_heat": 1.3}, "frequency_below_which_heat_is_carried_cm-1": {"50%": 79, "90%": 349}, "percent_of_heat_by_frequency_cm-1": {"0 to 50": 30, "50 to 100": 32, "100 to 150": 12, "150 to 200": 6, "200 to 250": 4, "250 to 300": 4, "300 to 350": 3, "350 to 400": 4, "400 to 450": 2, "over 450": 4}, "percent_of_heat_by_branch": {"1": 21, "2": 23, "3": 16, "4": 4, "5": 5, "6": 1, "7 to 33": 31}, "modes_that_carry_the_most_heat": [{"branch": 2, "at": "q = (1/11, 0, 1/3)", "equivalent_wavevectors": 8, "frequency_cm-1": 39, "speed_km_per_s": 4.0, "lifetime_ps": 11, "percent_of_heat": 3.6}, {"branch": 2, "at": "q = (1/11, 0, 0)", "equivalent_wavevectors": 4, "frequency_cm-1": 35, "speed_km_per_s": 4.2, "lifetime_ps": 14, "percent_of_heat": 3.3}, {"branch": 3, "at": "q = (0, 0, 1/3)", "equivalent_wavevectors": 2, "frequency_cm-1": 35, "speed_km_per_s": 6.2, "lifetime_ps": 20, "percent_of_heat": 3.3}, {"branch": 1, "at": "q = (1/11, 0, 0)", "equivalent_wavevectors": 4, "frequency_cm-1": 27, "speed_km_per_s": 3.4, "lifetime_ps": 18, "percent_of_heat": 2.9}, {"branch": 3, "at": "q = (1/11, 0, 1/3)", "equivalent_wavevectors": 8, "frequency_cm-1": 56, "speed_km_per_s": 5.7, "lifetime_ps": 4.2, "percent_of_heat": 2.9}, {"branch": 3, "at": "q = (1/11, 0, 0)", "equivalent_wavevectors": 4, "frequency_cm-1": 45, "speed_km_per_s": 5.5, "lifetime_ps": 5.7, "percent_of_heat": 2.4}, {"branch": 1, "at": "q = (1/11, 0, 1/3)", "equivalent_wavevectors": 8, "frequency_cm-1": 33, "speed_km_per_s": 3.3, "lifetime_ps": 9.5, "percent_of_heat": 2.1}, {"branch": 5, "at": "q = (1/11, 0, 2/3)", "equivalent_wavevectors": 8, "frequency_cm-1": 80, "speed_km_per_s": 5.4, "lifetime_ps": 4.4, "percent_of_heat": 2.1}], "heat_capacity_weighted_anharmonic_linewidth_percent_of_frequency": 6.9, "cubic_forces_at_classical_thermal_displacements_percent_of_harmonic": 23, "four_phonon_percent_of_heat_carrying_phonons_scattering": 13, "tunnelling_percent_of_conductivity": 23}, "structure": {"cell": {"a": 3.851, "c": 20.169}, "sites": [["Sr", "2a", 0, 0, 0], ["Sr", "4e", 0, 0, 0.1816], ["Ga", "4e", 0, 0, 0.3962], ["O", "4e", 0, 0, 0.3037], ["O", "8g", 0, 0.5, 0.0845]], "relaxed_in": "r²SCAN", "starting_structure": "a calculated one from the Open Quantum Materials Database"}, "ground_state": {"method": "r²SCAN", "program": "dft", "energy_above_hull_meV_per_atom": 16, "magnetic_order": "none"}, "notes_on_the_results": {"notes": ["The conductivity would be 12% higher without four-phonon scattering, and unchanged in the relaxation-time approximation.", "Our own correction for the longest sound waves, which phono3py's mesh samples poorly, gives 9% of the conductivity.", "At 600 K its phonons are strongly damped. Heat then also shifts their frequencies, which is left out, and can change the value by a third or more.", "A separate calculation of its harmonic spectrum, by frozen waves, found no imaginary mode at its own wavevectors."]}, "run_times": {"this_property": ["Drawing of randomly displaced supercells: 1 s on 4 vCPUs (AMD EPYC).", "r²SCAN single point, 70 runs: from 8 s (55 atoms, 2×2×2 k-mesh) to 21 s (55 atoms, 3×3×3 k-mesh) on 16 vCPUs, summing to 13 min.", "r²SCAN single point, 14 runs (33 atoms, 12 k-points): 13 to 17 s each on 4 vCPUs, summing to 3.5 min.", "r²SCAN DFPT permittivity and Born charges with their ground state (11 atoms, 100 k-points, further k-points of its own for the field's response): 11 s on 16 vCPUs (AMD EPYC).", "phono3py and FourPhonon, phonon Boltzmann transport with three-phonon scattering and randomly sampled four-phonon processes, after a fit of force constants to given forces (11 atoms, 726 three-phonon q-points): 3.2 min on 16 vCPUs (Intel Xeon).", "Together these used 4.5 vCPU-hours."]}}